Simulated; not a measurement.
{"formula": "Pb2BiIrO8", "space_group": "Cmmm", "property": "magnetic ground state among collinear orders", "method": {"name": "r²SCAN", "program": "The DFT code, and the DFT code for spin–orbit coupling, in r²SCAN's locally collinear form", "known_error": "On oxides and halides that come out as metals without a U in our tests, it told rightly whether a magnet has a net moment or is an antiferromagnet in 25 of 44, and gave moments to 32 of 38 that have no magnetic order. Its competing phases and elements may have used any of our builds. Put on one zero, their energies agreed within 0.13 meV per atom in nine of ten, but about one magnetic run in fifty ended in another state."}, "notes": ["The moments are spins alone, and a site's is that within a sphere whose radius is about 0.4 of its atom's shortest bond. That holds only a third to three quarters of a 4d or 5d ion's spin.", "A label such as O2 counts that element's sites, in the structure's order.", "The values with spin–orbit coupling rest on a further run, with no atom moved and the spins started along c. All the others leave it out.", "Without a U, r²SCAN can turn an insulating oxide or halide with moments into a metal.", "The magnetic orders were compared without spin–orbit coupling, which is strong on Ir, and can change which is lowest.", "r²SCAN can give a metal moments that are too large, or that the real one lacks, and can choose the wrong order."], "caution": "Some of these results are doubtful; see the notes after them.", "values": {"magnetic_order": "antiferromagnetic", "kind_of_order_is_decided_in_this_method": false, "net_moment_μB_per_formula_unit": 0.0, "site_moments_μB": {"Ir": [0.58, -0.58], "O2": [0.12, -0.12], "O3": [0.06, -0.06]}, "with_spin_orbit": {"sizes_of_spin_moments_μB": {"Ir": 0.48}}, "without_it_on_the_same_k_points": {"sizes_of_spin_moments_μB": {"Ir": 0.57}}, "list_of_orders": [{"order": "the ground state's order (spins opposed in none of the Ir–Ir pairs at 4.94 Å and all at 6.77 Å)", "energy_meV_per_magnetic_atom": -3.2}, {"order": "parallel spins", "energy_meV_per_magnetic_atom": 0}, {"order": "spins opposed in half of the Ir–Ir pairs at 4.94 Å and all at 6.77 Å", "energy_meV_per_magnetic_atom": 4.3}, {"order": "spins opposed in 3/4 of the Ir–Ir pairs at 4.94 Å and none at 6.77 Å", "energy_meV_per_magnetic_atom": 5.3}, {"order": "spins opposed in all of the Ir–Ir pairs at 4.94 Å and all at 6.77 Å", "energy_meV_per_magnetic_atom": 9.9}]}, "structure": {"cell": {"a": 6.976, "b": 7.002, "c": 6.768}, "sites": [["Pb", "4k", 0, 0, 0.2586], ["Bi", "2b", 0.5, 0, 0], ["Ir", "2c", 0.5, 0, 0.5], ["O", "4g", 0.1873, 0, 0], ["O", "4h", 0.2203, 0, 0.5], ["O", "8n", 0, 0.3164, 0.2772]], "relaxed_in": "r²SCAN", "starting_structure": "a calculated one from the Alexandria database"}, "ground_state": {"method": "r²SCAN", "program": "The DFT code, and the DFT code for spin–orbit coupling, in r²SCAN's locally collinear form", "energy_above_hull_meV_per_atom": 73}, "notes_on_the_results": {"notes": ["By their coarse meshes of k-points, the list's energies can be several meV off.", "The crystal's relaxation began in space group P2/m with 12 atoms in the primitive cell, and ended within 0.03 Å of the higher symmetry of space group Cmmm.", "The magnetic order is undecided, since the lowest states are too close to rank with confidence. One of them has a net moment of 1.3 μB per formula unit, and the values are for another. Spins are parallel out to 4.94 Å, and opposed in all of the Ir–Ir pairs at 6.77 Å and in none at 6.98 Å. The spins form alternating (001) layers, 6.8 Å apart.", "This is the lowest state found from eight collinear starts. The list's distances and energies, per Ir, are from rougher runs with fewer k-points, on the structure relaxed from parallel spins. With the two compared states relaxed and with the full k-points, this state lies 3.1 meV per Ir below parallel spins. The list leaves out further states, from +6.3 up.", "With spin–orbit coupling, Ir's spin density can point many ways within each atom, and r²SCAN has no unique form for that. The run with it takes the locally collinear form, which follows the spin's direction at each point. The gap and Ir's spin can depend strongly on that choice, and on the code. The projected form, which is the DFT code's default and takes only the spin along one axis, tends to give narrower gaps, and the multicollinear form wider ones. None is known to be the most accurate.", "The integral of the spin density's size, whatever its direction, is 1.23 μB per formula unit with the coupling and 1.43 without it."]}}